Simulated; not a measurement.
{"formula": "Ba3CeHf2O9", "space_group": "P-3m1", "property": "Bader charges", "method": {"name": "r²SCAN, with Bader's analysis of the density", "program": "our DFT code", "known_error": "In our tests on over 100 crystals, our DFT code's and VASP's mean charges of an element differed by 0.01 e in the median, and by about 0.3 e at most, in perchlorates, where our DFT code's match a calculation with all the electrons."}, "notes": ["Sites are numbered by element in the order of the structure's list, and are given only where an element's atoms differ by 0.05 e or more.", "A Bader charge is not an oxidation state: in a salt it's usually smaller, and in an alloy it also counts how the atoms share the space.", "Our own script averages the atoms' charges, and gives any maximum of the density on a bond between two like atoms of a non-metal or metalloid to those atoms.", "The values leave out spin–orbit coupling.", "The remaining notes are on the crystal's structure and ground state.", "The gap in r²SCAN is typically 20 to 30% too narrow, by our tests."], "structure": {"cell": {"a": 6.025, "c": 7.403}, "sites": [["Ba", "1a", 0, 0, 0], ["Ba", "2d", "1/3", "2/3", 0.3306], ["Ce", "1b", 0, 0, 0.5], ["Hf", "2d", "1/3", "2/3", 0.8414], ["O", "3e", 0.5, 0, 0], ["O", "6i", 0.1726, 0.8274, 0.6765]], "relaxed_in": "r²SCAN", "starting_structure": "a calculated one from the Alexandria database"}, "values": {"mean_charges_e": {"Ba": 1.59, "Ce": 2.32, "Hf": 2.68, "O": -1.38}, "charges_of_unlike_sites_e": {"O1": -1.42, "O2": -1.36}, "mean_basin_volumes_Å3": {"Ba": 23.3, "Ce": 14.8, "Hf": 9.8, "O": 14.3}}, "ground_state": {"method": "r²SCAN", "program": "our DFT code", "energy_above_hull_meV_per_atom": 20, "magnetic_order": "none"}, "run_times": {"this_property": ["Our DFT code, r²SCAN single point with Bader charges (15 atoms, 144 k-points): 22 s on 4 vCPUs (Intel Xeon)."]}}